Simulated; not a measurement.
{"formula": "KSrFeCmO6", "space_group": "F-43m", "property": "orbital make-up of the electronic states", "method": {"name": "r²SCAN+U (U = 2.5 eV on Fe), with Löwdin's projections of the states", "program": "our DFT code", "known_error": "In our tests on eleven compounds of Cr to Ni, VASP's U, which acts on other orbitals than our DFT code's, gave the d states 1 to 9 points more of the valence edge, in one made the lowest empty state another band's, and moved the d states' centre up by up to 0.4 eV and the anion's p down by up to 0.6 in the five where those were compared, while another choice of orbitals often changes a share by 10 to 60% of itself."}, "notes": ["Our DFT code projects the states on free atoms' orbitals, made orthogonal by Löwdin's method, and our own script averages over energy, so counts and shares are approximate.", "A shell's centre is the mean energy of the middle 80% of its filled states, over all its element's atoms, and its marks are the means around their 10% and 90% points. Its count includes its share of the bonds, so a formally empty shell has one too.", "What a shell has below the lowest energy that is counted, as in the 2s bands of N, O and F, is left out, so its count can be short.", "Energies are from the Fermi level, and states are counted down to −12 eV, or −17 for K 3p. A shell may have gaps between its marks, so its centre is a mean and needn't be a level. Weight in a distant band can pull a mark far out, and the centre too.", "The U lowers the filled states of the shell that it acts on and raises the empty ones, so these figures depend on its size.", "In reality the 5f states of Cm are much changed by spin–orbit coupling and by correlation, which are left out, so their figures are only a rough guide.", "Densities of states are of both spins, and are converged to about 5%, except beside narrow peaks and in dips. Those at the Fermi level are averaged over about 0.1 eV, so beside a steep edge they take in its tail.", "The empty d shell of K isn't projected on, though those of Ca, Sr and Ba are. So the other atoms' figures take in part of that weight, and can read up to about a fifth higher than they would beside one of those three.", "The rest of the states lies in shells that aren't named, such as most elements' outer s, or in no orbital, as between the atoms. Most metals' empty p shells aren't projected on, so their neighbours' counts and shares take in part of that weight.", "The empty d shell of Sr is projected on for the shares, and not for the counts.", "The d shells of Sr and Cm are wide enough to take in part of the neighbours' states, so their weight in the filled states and at the Fermi level can be too high.", "The remaining notes are on the crystal's structure and ground state.", "Nearly all the compounds of Cm from which the hull is built are copies of like elements' compounds, so a missing competing phase is likelier than usual.", "The ground state's two gaps alone don't show whether spin–orbit coupling has inverted the bands.", "r²SCAN+U can choose the wrong magnetic order, or give one to a crystal that really has none."], "caution": "The crystal's structure or ground state is in some doubt; see the notes after the results.", "values": {"filled_shells": {"K 3p": {"electrons_per_atom": 6.0, "centre_eV": -11.31, "lower_mark_eV": -11.4, "upper_mark_eV": -11.2}, "Fe 3d": {"electrons_per_atom": 5.6, "centre_eV": -5.77, "lower_mark_eV": -6.6, "upper_mark_eV": -2.2}, "Cm 6d": {"electrons_per_atom": 1.6, "centre_eV": -3.11, "lower_mark_eV": -5.1, "upper_mark_eV": -1.9}, "Cm 5f": {"electrons_per_atom": 6.7, "centre_eV": -2.15, "lower_mark_eV": -3.4, "upper_mark_eV": -0.6}, "O 2p": {"electrons_per_atom": 4.9, "centre_eV": -2.22, "lower_mark_eV": -4.4, "upper_mark_eV": -0.6}}, "states_at_the_fermi_level_per_eV_per_atom": 0.04, "mean_states_per_eV_per_atom_in_ranges_from_the_fermi_level": {"−1.5 to 0 eV": 0.84, "−0.3 to 0 eV": 0.32, "0 to 0.3 eV": 0.041, "0 to 1.5 eV": 0.12}, "shares_at_the_fermi_level_percent": {"O 2p": 66, "Cm 5f": 30, "the rest": 3}, "states_at_the_fermi_level_per_eV_per_atom_of_its_element": {"Sr 4d": 0.001, "Fe 3d": 0.001, "Cm 6d": 0.0, "Cm 5f": 0.12, "O 2p": 0.044}}, "structure": {"cell": {"a": 8.088}, "sites": [["K", "4a", 0, 0, 0], ["Sr", "4b", 0.5, 0.5, 0.5], ["Fe", "4c", 0.25, 0.25, 0.25], ["Cm", "4d", 0.75, 0.75, 0.75], ["O", "24g", 0.0085, 0.25, 0.25]], "relaxed_in": "r²SCAN+U (U = 2.5 eV on Fe)", "starting_structure": "a guess, made by putting other elements into another crystal's structure, with its cell estimated from like compounds, by learned potentials and a fit to DFT's volumes"}, "ground_state": {"method": "r²SCAN+U", "program": "our DFT code", "energy_above_hull_meV_per_atom": 78, "magnetic_order": "ferromagnetic"}, "notes_on_the_results": {"notes": ["Within 1.5 eV of the Fermi level the density of states, per eV and atom and averaged over about 0.1 eV, is highest (1.53) at −0.80 eV. It stays above half of that from −1.23 to −0.28 eV. Within 1.5 eV of the Fermi level it is lowest (0.030) at +0.05 eV.", "The remaining notes are on the crystal's structure and ground state.", "The Fe ions lie on a symmetry axis and, by a rough count from the net moment, may have their d level partly filled, and no run started from a Jahn–Teller distortion that alternates from ion to ion. So r²SCAN+U could have missed a gap that needs such a distortion, or an order of the orbitals or charges.", "The electrons with a U may settle in several states, and this is the lowest that a search found in this cell.", "The crystal comes out as a metal with its U, which suits insulators: a U favours moments, and an order of charges or orbitals that would open a gap can be missed."]}, "run_times": {"this_property": ["Our DFT code, r²SCAN+U single point with density of states, 2 runs (10 atoms, 8×8×8 k-mesh, 14×14×14 k-mesh for the density of states, spin-polarised): 48 to 60 s each on 16 vCPUs (Intel Xeon).", "Of these, the runs added for the analysis of the shells (methods run: r²SCAN+U) used 16 vCPU-minutes.", "Of these, the runs added for the analysis of the Fermi level (methods run: r²SCAN+U) used 13 vCPU-minutes.", "A calculation may also rest on runs that weren't added for it."]}}